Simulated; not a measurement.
{"formula": "Cu2CdGeS4", "space_group": "Pmn2_1", "property": "point defect", "of": {"defect": "In on Cd's site"}, "method": {"name": "HSE06 supercell at one k-point, with the atoms held where r²SCAN left them after a search in PBEsol, and corrected for its size", "program": "VASP 6.6.1, with our DFT code for the band gap and the permittivities, and pydefect 0.10.1 for the correction", "known_error": "Twenty donors' levels were 0.13 eV from measured ones on average, but the eight deeper than 0.1 eV were 0.3 off and the worst 1.2."}, "notes": ["Charges from +1 to −1 were calculated, in a supercell of 64 atoms whose images lie 11.9 Å apart. There, at one mean-value k-point, away from Γ, VASP relaxed nine defect structures with PBEsol, and then, with r²SCAN, the best at each charge that the defect held. A relaxation stops, often at its first step in the second functional, once it is predicted to gain under 4 meV more in the first or 8 meV in the second, and that gain is counted. One that runs out of steps may have up to 50 meV left. The size correction (after Kumagai and Oba) uses a static permittivity of 9.8 to 10.7 by axis.", "Only the nearest neighbours are listed, so longer bonds may be left out.", "The remaining notes are on the crystal's structure and ground state.", "r²SCAN puts Cu's and Ag's filled d levels too high, so such a compound's gap is typically 0.6 to 1.1 eV too narrow, and can close."], "caution": "Some of these results are doubtful; see the notes after them.", "structure": {"cell": {"a": 7.698, "b": 6.536, "c": 6.293}, "sites": [["Cu", "4b", 0.2494, 0.172, 0], ["Cd", "2a", 0, 0.3423, 0.498], ["Ge", "2a", 0, 0.6776, 0.9958], ["S", "2a", 0, 0.3451, 0.9027], ["S", "2a", 0, 0.7047, 0.3523], ["S", "4b", 0.2304, 0.8449, 0.863]], "relaxed_in": "r²SCAN", "starting_structure": "a measured one from the Crystallography Open Database"}, "values": {"host_band_gap_eV": 1.67, "stable_charges": [1, 0, -1], "transition_levels": [{"charges": "+1/0", "above_valence_band_eV": 1.62, "below_conduction_band_eV": 0.05}, {"charges": "0/-1", "above_valence_band_eV": 1.66, "below_conduction_band_eV": 0.02}]}, "ground_state": {"method": "r²SCAN", "program": "our DFT code", "energy_above_hull_meV_per_atom": 0, "magnetic_order": "none"}, "notes_on_the_results": {"notes": ["VASP then ran HSE06 on three of the defect's structures and on the perfect cell, with the atoms held. Those are the states that were stable in r²SCAN or might become so, and the hybrid hasn't tested any other charge. The valence-band top is the perfect cell's highest level, moved by r²SCAN's step from its k-point to the true top, and the gap of 1.7 eV is HSE06's by our DFT code.", "As the Fermi level rises through the gap, the defect's charge goes from +1 to 0, then −1. (+1/0) lies 1.62 eV above the valence-band top and 0.05 eV below the conduction-band bottom. (0/−1) lies 1.66 eV above the valence-band top and 0.02 eV below the conduction-band bottom.", "Counting from the valence-band top, the study from r²SCAN's energies, in the same gap, has (+1/0) at 1.57 eV.", "At a charge of +1, it has 4 S at 2.51 Å, where Cd had 4 S at 2.55 Å. At a charge of 0, with one unpaired electron and 41% of the atoms' spin on one In, it has 4 S at 2.64 Å, where Cd had 4 S at 2.55 Å. At a charge of −1, it has 4 S at 2.85 to 2.91 Å, where Cd had 4 S at 2.55 Å, and lies 0.3 Å off the site.", "The charge 0 is stable by only 0.02 eV, which is within this method's error, so it may not be stable at all. The level (0/−1) lies so near the conduction-band bottom that the charge −1 may not be stable."]}, "run_times": {"this_property": ["Our DFT code, r²SCAN single point (16 atoms, 36 k-points): 9 s on 4 vCPUs (AMD EPYC).", "Our DFT code, HSE06 single point (16 atoms, 54 k-points): 75 s on 16 vCPUs (AMD EPYC).", "Our DFT code, r²SCAN single point with band energies (16 atoms, 64 k-points, bands at 4 k-points): 14 s on 4 vCPUs (AMD EPYC).", "Our DFT code, r²SCAN DFPT Γ-point phonons, permittivity and Born charges with their ground state (16 atoms, 72 k-points, 504-point k-mesh for the density and further k-points of its own for the field's response): 3.0 min on 16 vCPUs (AMD EPYC).", "pydefect, finite-size charge corrections, 13 runs: 1 to 3 s each on 4 vCPUs, summing to 27 s.", "Its runs, timed or not, include those on the perfect crystal, and the semilocal search for the defect's structures."]}}